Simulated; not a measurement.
{"material": "amorphous LuPrO₃ on monolayer WS₂", "family": "amorphous insulators on monolayer channels", "design": {"channel": "WS2", "host": "Lu", "guest": "Pr", "share": 0.5, "nitrogen": 0}, "what": "one periodic stack of amorphous LuPrO₃ and monolayer WS₂, with two interfaces", "formula": "Lu21Pr21W12H8O67S24", "method": "A stack is periodic, with one perfect trigonal prismatic sheet of 12 formula units between the two faces of a film of the insulator. The film was melted and quenched alone by the learned potential PET-MAD, with every mass set to 25 u, and four hydrogens on each face, which extra anions balance (two H₂O in an oxide). Restraints kept it within 21 Å, the anions apart, and each hydrogen on an anion near its face. That potential, with D3's dispersion, laid the sheet on the film and set the stack's height. Then r²SCAN+rVV10 relaxed its atoms for up to about eight steps at Γ, and r²SCAN at one other k-point lined up the sheet and the film's middle by the potentials at their atoms. The insulator's edges are medians over 6 cells of the glass alone, which PET-MAD quenched and r²SCAN relaxed. They are from PBE0 with 1/ε∞ of exact exchange, in one snapshot of PET-MAD's zero-point and 300 K vibrations. The sheet is cut from the 2H crystal, as r²SCAN+rVV10 relaxes that. Its edges are the free sheet's in HSE06, each moved as spin–orbit coupling moves r²SCAN's. The code is our DFT code, but for the crystal, the spin–orbit shifts and the glass's ε∞, which are VASP's.", "check_against_measurements": {"summary": "This method failed its check, against 20 barriers for holes by photoemission on MoS₂ and WS₂ of one or more layers. A change of insulator was 1.31 eV off (root mean square), where 0.5 was allowed and predicting no change gives 1.28. The values were 1.0 eV off, and the worst, one each of TiO₂ and ZnO, 2.5 eV. Three changes of channel on silica were 0.95 eV off, against 0.57. Six conduction edges by internal photoemission were from 0.4 eV too low to 1.4 eV too high. These figures are from before hydrogen was tethered to the anions in the melt. The channel's gap, which the barrier for electrons subtracts, is unchecked, as are the density, the permittivity and the bonds.", "properties": {}}, "known_limit": "Where our DFT code holds a lanthanide's 4f shell in the core, it uses pslibrary's PAW files with an added f projector. That projector was set by agreement with VASP, so a repeat in VASP isn't wholly independent.", "caveats": ["The barriers rest on the dipoles of the film's faces, which the potential and the assumed amount of hydrogen set, and the standard errors leave that out. The potential feels no long-range field, and nothing keeps a film unpolarised. So a stack's barriers are for the film's middle, between faces whose own can differ by 2 eV. An insulator that is grown on a sheet may meet it quite differently, and its screening of the sheet's gap isn't included.", "A stack has a gap if r²SCAN gives it over 0.3 eV at its one k-point. The others are averaged in, and the mean is unsound if they are the majority.", "The learned potential treated Pr as La. DFT has Pr with its 4f shell in the core, so the edges leave out any 4f levels.", "By our own rule, a cell is partly crystallised if its cations' strongest Bragg peak is over half a perfect crystal's. Glassy ones have 0.15 to 0.4 of it, and some lie between.", "The hybrid's gaps of these glasses can miss those of real films by about 2 eV either way. Silica's is 9.9 eV against a measured 8.9 (Afanas'ev and Stesmans, 2000).", "The quick quench leaves defects in some films, such as molecules of water, or silicon with under four anions."], "this_stack": {"electron_barrier_ev": 3.406, "hole_barrier_ev": -0.199, "r2scan_gap_at_one_k_point_ev": 0.881}, "mean_of_all_stacks": {"electron_barrier_ev": 3.296, "hole_barrier_ev": -0.086, "percent_with_a_gap": 100.0}, "partly_crystallised": false, "strongest_bragg_peak_of_the_cations": 0.241, "closest_pair_across_without_hydrogen": {"atoms": "S–O", "angstrom": 2.38}, "hydrogens_on_no_anion": 0, "oxygens_with_two_or_more_hydrogens": 0, "quench_ps": 15.0, "structure_from_learned_potential": {"lattice_angstrom": [[10.97, 0.0, 0.0], [-5.485, 9.5, 0.0], [0.0, 0.0, 25.117]], "sites_fractional": [["W", 0.1771, 0.6727, 0.0496], ["S", 0.8426, 0.3392, 0.9862], ["S", 0.843, 0.3393, 0.1109], ["W", 0.3418, 0.0055, 0.0494], ["S", 0.0112, 0.6738, 0.9887], ["S", 0.0081, 0.6692, 0.1112], ["W", 0.175, 0.1708, 0.0491], ["S", 0.8432, 0.8389, 0.9884], ["S", 0.8404, 0.8368, 0.112], ["W", 0.3427, 0.5054, 0.048], ["S", 0.0081, 0.17, 0.987], ["S", 0.0095, 0.1728, 0.1115], ["W", 0.5087, 0.8384, 0.049], ["S", 0.1754, 0.506, 0.9868], ["S", 0.1754, 0.5036, 0.1104], ["W", 0.5079, 0.3387, 0.0481], ["S", 0.1753, 0.0041, 0.9877], ["S", 0.1765, 0.0062, 0.1123], ["W", 0.6734, 0.6721, 0.0488], ["S", 0.341, 0.3374, 0.9858], ["S", 0.3426, 0.3389, 0.1104], ["W", 0.8419, 0.0056, 0.05], ["S", 0.5086, 0.6727, 0.9859], ["S", 0.5066, 0.6703, 0.1106], ["W", 0.6762, 0.1722, 0.0488], ["S", 0.3421, 0.8389, 0.987], ["S", 0.3429, 0.8402, 0.1113], ["W", 0.8418, 0.5046, 0.049], ["S", 0.5087, 0.1712, 0.9863], ["S", 0.5102, 0.1753, 0.1105], ["W", 0.0103, 0.8394, 0.0507], ["S", 0.675, 0.506, 0.9871], ["S", 0.6735, 0.5059, 0.1098], ["W", 0.0082, 0.3375, 0.0486], ["S", 0.6763, 0.0048, 0.9872], ["S", 0.6748, 0.0057, 0.1117], ["O", 0.708, 0.4986, 0.6213], ["Lu", 0.3094, 0.2948, 0.2888], ["O", 0.2716, 0.1294, 0.6588], ["O", 0.598, 0.7574, 0.2345], ["O", 0.0679, 0.6878, 0.3204], ["Pr", 0.1256, 0.8977, 0.4995], ["Pr", 0.7175, 0.5055, 0.7144], ["O", 0.2836, 0.0868, 0.3032], ["O", 0.3967, 0.5021, 0.3291], ["Pr", 0.8787, 0.3321, 0.6122], ["Lu", 0.3089, 0.1068, 0.3858], ["O", 0.3493, 0.0897, 0.5184], ["O", 0.9714, 0.4089, 0.5277], ["O", 0.1556, 0.217, 0.3527], ["Pr", 0.1012, 0.5389, 0.7267], ["O", 0.6787, 0.9618, 0.474], ["O", 0.163, 0.3416, 0.7577], ["O", 0.0901, 0.8458, 0.5999], ["O", 0.6046, 0.3747, 0.5075], ["Pr", 0.8132, 0.7243, 0.5966], ["O", 0.4698, 0.0579, 0.4078], ["O", 0.5791, 0.7981, 0.7561], ["Lu", 0.1936, 0.6886, 0.3885], ["O", 0.3282, 0.6263, 0.433], ["O", 0.4578, 0.0136, 0.7621], ["O", 0.1051, 0.6714, 0.4692], ["O", 0.8543, 0.6002, 0.8807], ["O", 0.6296, 0.6361, 0.4269], ["Lu", 0.6765, 0.1774, 0.742], ["O", 0.8887, 0.3173, 0.7175], ["Lu", 0.1866, 0.5459, 0.5026], ["O", 0.3725, 0.3261, 0.8251], ["Pr", 0.9071, 0.789, 0.8095], ["O", 0.8099, 0.5189, 0.3901], ["Lu", 0.5577, 0.1711, 0.4836], ["O", 0.6393, 0.164, 0.5609], ["O", 0.6455, 0.3265, 0.7905], ["Lu", 0.8225, 0.7785, 0.2374], ["O", 0.8754, 0.1342, 0.5709], ["O", 0.8794, 0.8957, 0.3944], ["O", 0.3362, 0.6358, 0.6956], ["O", 0.5202, 0.3456, 0.2968], ["Lu", 0.4652, 0.8673, 0.7032], ["O", 0.0077, 0.6499, 0.788], ["O", 0.015, 0.7765, 0.2251], ["O", 0.7501, 0.4732, 0.2064], ["O", 0.9717, 0.0198, 0.6596], ["O", 0.7949, 0.1171, 0.362], ["Pr", 0.421, 0.5569, 0.6279], ["Lu", 0.9285, 0.7379, 0.3647], ["Pr", 0.0759, 0.589, 0.8682], ["O", 0.2446, 0.6742, 0.2237], ["Pr", 0.3856, 0.2113, 0.7407], ["O", 0.3708, 0.7832, 0.3277], ["Lu", 0.998, 0.2003, 0.7078], ["Pr", 0.6332, 0.9443, 0.5782], ["O", 0.6453, 0.7731, 0.6422], ["O", 0.8794, 0.7194, 0.5064], ["Pr", 0.5994, 0.4187, 0.8585], ["O", 0.6948, 0.0355, 0.6864], ["Pr", 0.4256, 0.5715, 0.7762], ["O", 0.3682, 0.3614, 0.5763], ["O", 0.5899, 0.2529, 0.6865], ["Pr", 0.8456, 0.5016, 0.483], ["Pr", 0.914, 0.1841, 0.4828], ["O", 0.4341, 0.9042, 0.6228], ["O", 0.2577, 0.6627, 0.8095], ["O", 0.0241, 0.5613, 0.6451], ["O", 0.7637, 0.666, 0.3081], ["O", 0.1488, 0.8919, 0.4013], ["O", 0.9204, 0.0423, 0.772], ["Pr", 0.1182, 0.1691, 0.5864], ["O", 0.2216, 0.8096, 0.7031], ["O", 0.1637, 0.9955, 0.7685], ["O", 0.4896, 0.0582, 0.2295], ["O", 0.413, 0.3334, 0.4099], ["Lu", 0.2504, 0.8609, 0.788], ["Lu", 0.2123, 0.7457, 0.6183], ["Pr", 0.1103, 0.1931, 0.8304], ["Lu", 0.853, 0.3414, 0.3669], ["O", 0.988, 0.0093, 0.5068], ["O", 0.922, 0.9749, 0.2666], ["O", 0.0188, 0.3416, 0.8663], ["Lu", 0.5986, 0.5049, 0.3595], ["O", 0.7656, 0.2701, 0.4457], ["O", 0.0933, 0.3252, 0.6382], ["O", 0.2957, 0.6364, 0.5715], ["Lu", 0.395, 0.6447, 0.2729], ["Pr", 0.4727, 0.4769, 0.4919], ["O", 0.1739, 0.8414, 0.87], ["O", 0.4842, 0.4563, 0.7089], ["O", 0.0729, 0.4524, 0.3803], ["Lu", 0.097, 0.9246, 0.683], ["Pr", 0.5785, 0.9351, 0.3896], ["Lu", 0.7693, 0.818, 0.4712], ["Lu", 0.7656, 0.8896, 0.7104], ["Lu", 0.6268, 0.2872, 0.2462], ["O", 0.6645, 0.601, 0.8035], ["Pr", 0.4853, 0.2342, 0.6], ["Lu", 0.9431, 0.0589, 0.3397], ["O", 0.0042, 0.9695, 0.8777], ["O", 0.1794, 0.3505, 0.4795], ["O", 0.2839, 0.4285, 0.2318], ["Lu", 0.2457, 0.4133, 0.3976], ["Pr", 0.9608, 0.5466, 0.2382], ["O", 0.8735, 0.761, 0.7106], ["O", 0.8104, 0.3397, 0.2859], ["O", 0.6251, 0.7038, 0.5395], ["Pr", 0.2397, 0.8849, 0.2642], ["H", 0.6039, 0.827, 0.2097], ["H", 0.2512, 0.6595, 0.1862], ["H", 0.2496, 0.4146, 0.1959], ["H", 0.5175, 0.0196, 0.2007], ["H", 0.9558, 0.9514, 0.9113], ["H", 0.147, 0.9037, 0.8869], ["H", 0.8574, 0.6325, 0.9166], ["H", 0.9561, 0.2937, 0.8957]]}, "structure_after_r2scan": {"lattice_angstrom": [[10.97, 0.0, 0.0], [-5.485, 9.5, 0.0], [0.0, 0.0, 25.117]], "sites_fractional": [["W", 0.1841, 0.6686, 0.0506], ["S", 0.8488, 0.3354, 0.9868], ["S", 0.8511, 0.3365, 0.1124], ["W", 0.35, 0.0021, 0.0511], ["S", 0.0187, 0.67, 0.989], ["S", 0.0153, 0.6658, 0.1133], ["W", 0.1834, 0.1677, 0.0505], ["S", 0.8507, 0.8352, 0.9891], ["S", 0.8474, 0.8333, 0.1134], ["W", 0.3504, 0.5016, 0.0491], ["S", 0.0164, 0.1667, 0.9877], ["S", 0.0169, 0.1697, 0.1129], ["W", 0.5168, 0.8352, 0.0502], ["S", 0.1832, 0.5029, 0.9871], ["S", 0.183, 0.4994, 0.1115], ["W", 0.5172, 0.3366, 0.0503], ["S", 0.1837, 0.0004, 0.9887], ["S", 0.1838, 0.0022, 0.1142], ["W", 0.681, 0.6666, 0.0494], ["S", 0.3492, 0.3336, 0.9871], ["S", 0.3502, 0.3359, 0.1126], ["W", 0.8497, 0.0025, 0.0508], ["S", 0.5163, 0.6693, 0.9867], ["S", 0.515, 0.6665, 0.1123], ["W", 0.6842, 0.1694, 0.0502], ["S", 0.3502, 0.836, 0.9881], ["S", 0.3509, 0.8352, 0.1133], ["W", 0.8486, 0.5013, 0.05], ["S", 0.5162, 0.1684, 0.988], ["S", 0.5187, 0.1718, 0.1128], ["W", 0.0174, 0.8352, 0.0518], ["S", 0.6812, 0.5003, 0.9871], ["S", 0.6835, 0.5019, 0.1128], ["W", 0.0157, 0.3344, 0.0491], ["S", 0.6838, 0.0021, 0.9879], ["S", 0.6828, 0.0023, 0.1131], ["O", 0.729, 0.4913, 0.619], ["Lu", 0.3045, 0.2978, 0.2967], ["O", 0.285, 0.1371, 0.6567], ["O", 0.5831, 0.7703, 0.2358], ["O", 0.0577, 0.7007, 0.3227], ["Pr", 0.1145, 0.901, 0.5007], ["Pr", 0.7495, 0.5073, 0.717], ["O", 0.2665, 0.0883, 0.311], ["O", 0.4021, 0.5243, 0.3285], ["Pr", 0.8768, 0.3407, 0.6115], ["Lu", 0.3186, 0.1011, 0.398], ["O", 0.3386, 0.1039, 0.4878], ["O", 0.9728, 0.4111, 0.5261], ["O", 0.1278, 0.2501, 0.3473], ["Pr", 0.1122, 0.5368, 0.7198], ["O", 0.6684, 0.9611, 0.4798], ["O", 0.1561, 0.3423, 0.7563], ["O", 0.0984, 0.8561, 0.5977], ["O", 0.602, 0.3639, 0.508], ["Pr", 0.8236, 0.7224, 0.5979], ["O", 0.4775, 0.0479, 0.4054], ["O", 0.5826, 0.7967, 0.7554], ["Lu", 0.1871, 0.7066, 0.3917], ["O", 0.3323, 0.6537, 0.4301], ["O", 0.4656, 0.0153, 0.7624], ["O", 0.1018, 0.6812, 0.4741], ["O", 0.8571, 0.6076, 0.8815], ["O", 0.6183, 0.6357, 0.424], ["Lu", 0.6827, 0.177, 0.7435], ["O", 0.8866, 0.3297, 0.7168], ["Lu", 0.1863, 0.5533, 0.5009], ["O", 0.3804, 0.3362, 0.8209], ["Pr", 0.9249, 0.7946, 0.8066], ["O", 0.7989, 0.5172, 0.3915], ["Lu", 0.5628, 0.1578, 0.4851], ["O", 0.6292, 0.161, 0.5653], ["O", 0.6521, 0.3262, 0.792], ["Lu", 0.8128, 0.7981, 0.2375], ["O", 0.8802, 0.1463, 0.5719], ["O", 0.8652, 0.8965, 0.3962], ["O", 0.3485, 0.6358, 0.692], ["O", 0.5199, 0.3595, 0.2886], ["Lu", 0.4725, 0.8655, 0.7024], ["O", 0.9754, 0.612, 0.7802], ["O", 0.0036, 0.7956, 0.2218], ["O", 0.7353, 0.4281, 0.1945], ["O", 0.981, 0.0253, 0.6594], ["O", 0.7833, 0.1123, 0.3663], ["Pr", 0.439, 0.576, 0.6186], ["Lu", 0.9166, 0.7397, 0.3704], ["Pr", 0.0569, 0.5656, 0.856], ["O", 0.1927, 0.6502, 0.2281], ["Pr", 0.401, 0.2173, 0.7383], ["O", 0.3561, 0.7877, 0.3244], ["Lu", 0.9832, 0.1957, 0.707], ["Pr", 0.6497, 0.9537, 0.5793], ["O", 0.6641, 0.7814, 0.6398], ["O", 0.8699, 0.7187, 0.5063], ["Pr", 0.6094, 0.4353, 0.8546], ["O", 0.716, 0.0421, 0.6892], ["Pr", 0.4301, 0.5614, 0.7671], ["O", 0.3674, 0.3646, 0.5741], ["O", 0.601, 0.2543, 0.6875], ["Pr", 0.8437, 0.5012, 0.4835], ["Pr", 0.9176, 0.1879, 0.483], ["O", 0.443, 0.8947, 0.6224], ["O", 0.2504, 0.658, 0.804], ["O", 0.0263, 0.5729, 0.6423], ["O", 0.7763, 0.6654, 0.3023], ["O", 0.1392, 0.8886, 0.4036], ["O", 0.9278, 0.0339, 0.772], ["Pr", 0.1199, 0.1796, 0.5892], ["O", 0.2297, 0.8104, 0.7028], ["O", 0.174, 0.9978, 0.7686], ["O", 0.4649, 0.0412, 0.2285], ["O", 0.4021, 0.3335, 0.3966], ["Lu", 0.2637, 0.8635, 0.7861], ["Lu", 0.2181, 0.7504, 0.6161], ["Pr", 0.1213, 0.1908, 0.8251], ["Lu", 0.8454, 0.3379, 0.37], ["O", 0.979, 0.0104, 0.511], ["O", 0.8895, 0.9893, 0.2656], ["O", 0.0301, 0.3307, 0.8696], ["Lu", 0.5946, 0.5073, 0.3555], ["O", 0.7647, 0.2707, 0.4485], ["O", 0.0871, 0.3319, 0.642], ["O", 0.292, 0.6341, 0.5702], ["Lu", 0.3739, 0.6444, 0.271], ["Pr", 0.4601, 0.4513, 0.4873], ["O", 0.1514, 0.8188, 0.8638], ["O", 0.5006, 0.4542, 0.7032], ["O", 0.0633, 0.4717, 0.3872], ["Lu", 0.1099, 0.9348, 0.6817], ["Pr", 0.565, 0.9064, 0.3917], ["Lu", 0.7508, 0.8076, 0.4741], ["Lu", 0.7703, 0.8818, 0.7117], ["Lu", 0.6119, 0.269, 0.2467], ["O", 0.6801, 0.6101, 0.7972], ["Pr", 0.5109, 0.2708, 0.6037], ["Lu", 0.9335, 0.0643, 0.3415], ["O", 0.0147, 0.9711, 0.879], ["O", 0.1902, 0.3629, 0.4754], ["O", 0.2751, 0.4238, 0.2336], ["Lu", 0.241, 0.436, 0.3942], ["Pr", 0.9327, 0.5632, 0.2483], ["O", 0.8882, 0.7641, 0.7079], ["O", 0.7941, 0.3447, 0.2903], ["O", 0.6089, 0.681, 0.5408], ["Pr", 0.2273, 0.8895, 0.2703], ["H", 0.6131, 0.8695, 0.2363], ["H", 0.1947, 0.6265, 0.1912], ["H", 0.2, 0.3899, 0.2081], ["H", 0.4903, 0.9953, 0.2017], ["H", 0.9464, 0.9566, 0.9061], ["H", 0.131, 0.8817, 0.8841], ["H", 0.8815, 0.6591, 0.9144], ["H", 0.9698, 0.2787, 0.8989]]}, "definitions": "The barrier for holes is the channel's valence edge less the insulator's, and that for electrons is the insulator's conduction edge less the channel's. By our own rule, the glass's valence edge passes over one filled level for every 20 anions, which in oxides usually puts it 0.2 to 0.7 eV under the highest, and with nitrogen can put it further. Its conduction edge passes over up to as many empty levels that are spread over fewer than ten atoms.", "run_times": ["r²SCAN and HSE06 on the channel in our DFT code, 2 runs (3 to 12 atoms): 22 to 28 s each on 16 vCPUs (AMD EPYC, Intel Xeon).", "melt, quench and vibrations of the glass with PET-MAD, 6 runs (95 atoms): 1,451 to 1,990 s each on 4 vCPUs (AMD EPYC).", "r²SCAN relaxation of the glass in our DFT code, 6 runs (95 atoms): 149 to 1,392 s each on 16 vCPUs (AMD EPYC, Intel Xeon).", "levels of the glass in our DFT code, once with HSE06 and twice with dielectric-dependent PBE0, 6 runs (95 atoms): 384 to 648 s each on 16 vCPUs (AMD EPYC).", "melt and quench of the film with PET-MAD, 16 runs (117 atoms): 1,520 to 2,003 s each on 4 vCPUs (AMD EPYC).", "relaxation of the sheet on the film with PET-MAD and D3, 16 runs (153 atoms): 268 to 1,030 s each on 4 vCPUs (AMD EPYC, Intel Xeon).", "r²SCAN+rVV10 relaxation of the stack in our DFT code, 15 runs (153 atoms): 112 to 202 s each on 16 vCPUs (AMD EPYC).", "r²SCAN+rVV10 relaxation of the stack in our DFT code, with no result as it stopped with an error, 2 runs: 18 s each on 16 vCPUs (AMD EPYC)."]}